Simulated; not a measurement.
{"formula": "Cs2MgNiBr6", "space_group": "R-3m", "property": "Bader charges", "method": {"name": "r²SCAN+U+rVV10 (U = 2.4 eV on Ni), with Bader's analysis of the density", "program": "our DFT code", "known_error": "In our tests on over 100 crystals, our DFT code's and VASP's mean charges of an element differed by 0.01 e in the median, and by about 0.3 e at most, in perchlorates, where our DFT code's match a calculation with all the electrons."}, "notes": ["Sites are numbered by element in the order of the structure's list, and are given only where an element's atoms differ by 0.05 e or more.", "A Bader charge is not an oxidation state: in a salt it's usually smaller, and in an alloy it also counts how the atoms share the space.", "Our own script averages the atoms' charges, and gives any maximum of the density on a bond between two like atoms of a non-metal or metalloid to those atoms.", "The remaining notes are on the crystal's structure and ground state.", "In our tests on five chlorides and bromides, the gap in r²SCAN with a U was up to 1.5 eV too narrow.", "r²SCAN+U+rVV10 can choose the wrong magnetic order, or give one to a crystal that really has none."], "structure": {"cell": {"a": 7.497, "c": 37.094}, "sites": [["Cs", "6c", 0, 0, 0.1254], ["Cs", "6c", 0, 0, 0.291], ["Mg", "6c", 0, 0, 0.4139], ["Ni", "3a", 0, 0, 0], ["Ni", "3b", 0, 0, 0.5], ["Br", "18h", 0.1593, 0.8407, 0.4586], ["Br", "18h", 0.1626, 0.8374, 0.0402]], "relaxed_in": "r²SCAN+U+rVV10 (U = 2.4 eV on Ni)", "starting_structure": "a calculated one from the Alexandria database"}, "values": {"mean_charges_e": {"Cs": 0.85, "Mg": 1.72, "Ni": 1.05, "Br": -0.74}, "charges_of_unlike_sites_e": {"Ni1": 1.08, "Ni2": 1.01}, "mean_basin_volumes_Å3": {"Cs": 36.4, "Mg": 5.9, "Ni": 11.3, "Br": 35.2}}, "ground_state": {"method": "r²SCAN+U+rVV10", "program": "our DFT code", "energy_above_hull_meV_per_atom": 27, "magnetic_order": "antiferromagnetic"}, "run_times": {"this_property": ["Our DFT code, r²SCAN+U+rVV10 single point with Bader charges (40 atoms, 32 k-points, spin-polarised): 1.9 min on 16 vCPUs (Intel Xeon)."]}}